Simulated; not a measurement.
{"formula": "EuCmV2O8", "space_group": "I-4m2", "property": "Mössbauer parameters", "of": {"nucleus": "151Eu"}, "method": {"name": "r²SCAN", "program": "dft", "known_error": "In our tests its isomer shifts missed 26 measured ones by 1.3 mm/s on average, of a range of 14."}, "notes": ["The parameters are for atoms at rest. Velocities are for the γ ray of 21.54 keV. The coupling is eQVzz, for the ground level's tabulated quadrupole moment Q of +903 mb (Stone, IAEA, INDC(NDS)-0833, 2021).", "The isomer shift is against EuF₃, from the density at the nucleus by a straight line that is fitted to the measured shifts of 26 sites. It spreads the shifts of Eu(II) about half as widely again as they are measured. For Eu(III) it has held only in oxides and a fluoride. Beside Cl and Br, r²SCAN left that ion partly divalent, and its shift 4 mm/s too low. We haven't compared this nucleus's calculated couplings with measured ones.", "Spin–orbit coupling is left out, which can move the gradients at and beside Eu and Cm. In our tests it moved some heavy elements' by next to nothing, and Bi's in Bi₂Se₃ by over half.", "The gradients are those of the magnetic state, whose order, uneven filling of the orbitals or slight distortion can give a site a gradient or an asymmetry that the structure's symmetry forbids.", "A range runs over a site's atoms, which the magnetic state makes differ.", "The line was fitted to shifts from −13.6 to +0.8 mm/s, so one outside that range may be further off.", "The remaining notes are on the crystal's structure and ground state.", "Nearly all the compounds of Cm from which the hull is built are copies of like elements' compounds, so a missing competing phase is likelier than usual.", "r²SCAN puts Eu's filled 4f levels too high, which narrows the gap of a compound of divalent Eu or closes it, and its volume can be 5% too small. It also binds trivalent Eu too weakly, by about 0.6 eV for each Eu atom beyond its usual error, in our test against measurement.", "Beside the open 4f shell of trivalent Ce, Eu or Yb, the gap in r²SCAN usually opens at the 4f levels, and was 4 to 8 times too narrow in our tests on five oxides.", "r²SCAN can choose the wrong magnetic order, or give one to a crystal that really has none."], "caution": "The crystal's structure or ground state is in some doubt; see the notes after the results.", "values": {"sites": {"Eu": {"isomer_shift_mm_per_s": {"from": 0.7, "to": 1.0}, "quadrupole_coupling_mm_per_s": null}}}, "structure": {"cell": {"a": 7.276, "c": 6.392}, "sites": [["Eu", "2a", 0, 0, 0], ["Cm", "2c", 0, 0.5, 0.25], ["V", "2b", 0, 0, 0.5], ["V", "2d", 0, 0.5, 0.75], ["O", "8i", 0.1812, 0, 0.6702], ["O", "8i", 0.3183, 0, 0.0804]], "relaxed_in": "r²SCAN", "starting_structure": "a guess, made by putting other elements into another crystal's structure, with its cell estimated from like compounds, by learned potentials and a fit to DFT's volumes"}, "ground_state": {"method": "r²SCAN", "program": "dft", "energy_above_hull_meV_per_atom": 4, "magnetic_order": "antiferromagnetic"}, "notes_on_the_results": {"notes": ["At Eu the calculation gives a quadrupole coupling eQVzz of +7.58 mm/s, from Vzz = +6.03 at 82° to its shortest bond (to O) and η = 0.67, with Vzz in 10²¹ V/m².", "No quadrupole coupling is given as a value, since the f shell isn't half full, and this calculation can't be relied on for which of its orbitals are filled.", "No hyperfine field is given, since in our tests at Eu and Gd its contact part was 3 to 8 times the whole measured field.", "The remaining notes are on the crystal's structure and ground state.", "Its Eu has a moment of about 6 μB, which marks it as trivalent, or nearly so. The real trivalent ion has no moment in its ground state, since its orbital moment, which is left out here, cancels its spin. r²SCAN also puts its one empty majority-spin 4f level at or just above the Fermi level, which closes any real gap or makes it far too narrow.", "In its magnetic order, a distortion strains the crystal by up to 0.3% and shifts atoms by up to 0.03 Å, which is averaged out in the structure that is given.", "A further run with spin–orbit coupling ended with markedly other moments than the ground state's, which may or may not be the coupling's doing."]}, "run_times": {"this_property": ["r²SCAN single point with electric field gradients (24 atoms, 108 k-points, spin-polarised): 21 min on 16 vCPUs (Intel Xeon)."]}}